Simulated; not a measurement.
{"material": "amorphous AlN", "defect": "Yb in place of Al", "method": "These results are calculated by density functional theory, in the hybrid HSE06 unless a key names another functional. The film is modelled by 6 periodic cells, with no surface, which were chosen from 12 for a low energy and a wide gap. First the learned potential PET-MAD-S 1.6 quenched them from the melt at about 100 K/ps, with springs to keep hot anions from pairing. r²SCAN then aged each by keeping whichever of over 100 local disturbances lowered it, and r²SCAN+rVV10 relaxed it to zero stress. Plain r²SCAN then relaxed its atoms once more. Each site is a random Al atom of a cell. The film only relaxes about the defect, and isn't melted or annealed with it, so an impurity that was there during growth may be bonded otherwise. Our plane-wave PAW DFT code relaxed each charge at fixed volume and spin, first in r²SCAN (500 eV) from distorted starts and from the neighbouring charges' structures, and then in HSE06 (450 eV) from the best of those, at the k-point (¼, ¼, ¼), with Γ too for the band edges. Spin–orbit coupling and zero-point motion are left out. Charged cells have Kumagai and Oba's correction, and vertical levels that of Gake et al., both in our own code, with the film's dielectric constants from perturbation theory in r²SCAN, at Γ in one to three of its cells.", "known_error": "In our tests, mostly on vacancies, H and main-group guests in oxides and nitrides, a site's thermodynamic level in HSE06 moved by 0.05 eV in VASP at the same structures (root mean square), by 0.2 in a cell four times as large, and by 0.2 with 60% more starts, which moved a mean of six sites by 0.1. Most hardly moved, and a few by 1 eV or more. Those starts moved HSE06's vertical levels by 0.4 eV, and formation energies in both HSE06 and r²SCAN by 0.2, apart from two sites in Si₃N₄. Where we compared them, HSE06's gaps of such cells lay from about 1.5 eV under measured ones (SiO₂ and AlN) to about 1 over (Nb₂O₅), so whether a level near an edge is in a real film's gap isn't settled.", "check_against_measurements": "We found no measured level of an identified defect in an amorphous nitride. In HSE06, eleven vertical levels in amorphous oxides were 0.9 eV from measured absorption, photoemission and detrapping energies (root mean square), which misses our bar of 0.6, though an absorption also has the attraction that these leave out. The error in a change was 1.2 eV, against 2.1 for predicting none. HSE06's thermodynamic levels in two silicate glasses failed against redox potentials in melts: under 80% of pairs were in order, and changes were worse than predicting none. A melt compensates each charge and these cells don't, and the errors follow the defect's charge, by about 1 eV for each unit.", "warnings": ["Where a relaxed state has an unpaired hole on the film's anions, its spin was only tried parallel to the 4f shell's."], "definitions": "A level is the Fermi level at which two relaxed charges are equal in energy, whatever barrier lies between them. A vertical level keeps the atoms of its first charge, and has no attraction between electron and hole. Each method's edges are its own highest filled and lowest empty levels of the same cell with nothing added. They can be tail states, and they and the film's own traps can lie on the miscoordinated atoms that a fast quench leaves. U is the level at which a charge gains an electron less that at which it loses one. It is given only at sites where every carrier is on or beside the defect, and the spin on the Yb changes in both steps with no bond between anions made or broken, so its mean needn't be the difference of the mean levels. A carrier counts as spread if under about half of it lies in a sphere of 15 atoms' volume. So small a cell can't hold a shallow, hydrogen-like state. A state with no unpaired electron is spin-restricted. Each method has its own state of each charge, which is the lowest that it found, except that one with a spread carrier has to be 0.7 eV lower to count, and one with a carrier trapped elsewhere 0.5 eV. Charges that weren't tried can be lower, as the film itself can trap further carriers. A bond is any contact within 0.45 Å of the covalent radii's sum that no third atom bridges at over 80°. Formation energies have the Fermi level at the method's own valence edge, and exchange atoms with fcc Yb and fcc Al. They leave out what the glass itself gained, where undoing the defect shows a gain. If the Yb held all the change, its formal valence would be the charge plus 3. An atom's spin or share is that in its Voronoi cell.", "charges_tried": ["+1", "0", "−1"], "site": "5 of 6", "place_angstrom": [10.29, 4.78, 3.6], "bonds_of_the_Al_that_was_there_in_r2scan": "N at 1.90, N at 1.92, N at 1.93, N at 1.93 Å", "the_host_cells_atoms_by_number_of_bonds_in_r2scan": {"Al": {"3": 2, "4": 50, "5": 2}, "N": {"3": 3, "4": 48, "5": 3}}, "structure_before_relaxing_made_from_the_r2scan_host": {"lattice_angstrom": [[10.479, -0.015, 0.032], [-0.015, 10.631, 0.062], [0.032, 0.062, 10.522]], "positions_angstrom": {"Al1": [3.15, 1.69, 5.89], "Al2": [1.75, 6.84, 5.74], "Al3": [6.52, 10.63, 10.24], "Al4": [8.08, 7.09, 2.48], "Al5": [2.25, 2.77, 8.8], "Al6": [0.48, 4.71, 6.62], "Al7": [5.97, 8.87, 3.47], "Al8": [9.98, 8.97, 7.02], "Al9": [8.47, 1.55, 9.95], "Al10": [3.83, 9.45, 5.52], "Al11": [2.97, 8.74, 2.9], "Al12": [4.85, 1.46, 7.86], "Al13": [4.55, 6.6, 1.9], "Al14": [8.0, 0.51, 7.07], "Al15": [7.97, 5.59, 5.41], "Al16": [8.32, 9.63, 1.28], "Al17": [0.63, 9.84, 2.33], "Al18": [9.01, 6.24, 8.34], "Al19": [2.17, 10.35, 8.19], "Al20": [5.87, 0.84, 5.16], "Al21": [10.29, 8.22, 10.36], "Al22": [2.81, 4.69, 3.76], "Al23": [1.4, 5.69, 9.27], "Al24": [7.61, 2.98, 6.95], "Al25": [4.69, 9.55, 8.3], "Al26": [9.5, 5.53, 0.59], "Al27": [3.67, 4.59, 6.86], "Al28": [9.61, 3.19, 1.52], "Al29": [6.46, 1.45, 2.33], "Al30": [1.29, 6.65, 1.68], "Al31": [5.45, 3.51, 4.5], "Al32": [6.77, 8.62, 6.18], "Al33": [7.8, 8.93, 8.92], "Al34": [0.27, 1.67, 6.6], "Al35": [8.44, 10.18, 4.32], "Al36": [1.11, 10.14, 5.19], "Al37": [10.3, 7.6, 4.13], "Al38": [8.29, 2.49, 4.54], "Al39": [2.15, 4.25, 1.29], "Al40": [4.29, 5.2, 9.83], "Al41": [3.2, 1.28, 3.08], "Al42": [3.3, 7.14, 7.7], "Al43": [6.4, 7.1, 0.09], "Al44": [0.46, 1.57, 3.57], "Al45": [6.67, 4.56, 1.71], "Al46": [0.76, 0.87, 0.32], "Al47": [4.6, 3.0, 1.59], "Al48": [9.87, 3.48, 9.01], "Al49": [4.78, 6.69, 4.98], "Al50": [6.12, 6.61, 7.74], "Al51": [3.08, 8.1, 10.41], "Al52": [7.17, 4.3, 9.81], "Al53": [3.65, 0.27, 0.32], "N54": [0.52, 8.19, 5.66], "N55": [8.35, 9.56, 6.15], "N56": [5.46, 4.02, 0.19], "N57": [6.38, 1.46, 6.85], "N58": [1.44, 0.96, 2.08], "N59": [7.03, 8.83, 0.12], "N60": [2.55, 4.32, 9.96], "N61": [4.51, 6.86, 0.05], "N62": [4.45, 1.88, 4.63], "N63": [1.21, 5.18, 4.79], "N64": [0.7, 3.12, 7.72], "N65": [4.61, 1.12, 1.71], "N66": [10.1, 2.3, 10.51], "N67": [3.46, 7.63, 5.92], "N68": [1.12, 8.05, 2.85], "N69": [10.17, 9.85, 0.72], "N70": [7.52, 0.82, 0.94], "N71": [9.23, 7.23, 1.07], "N72": [8.23, 4.23, 0.87], "N73": [10.2, 10.42, 3.93], "N74": [2.76, 10.07, 4.18], "N75": [8.03, 3.07, 8.78], "N76": [2.99, 3.21, 2.56], "N77": [7.16, 3.85, 5.32], "N78": [7.3, 1.01, 3.95], "N79": [6.04, 3.28, 2.76], "N80": [4.96, 0.36, 9.4], "N81": [1.91, 5.82, 7.39], "N82": [6.17, 8.52, 7.93], "N83": [3.09, 8.7, 8.66], "N84": [1.46, 1.66, 5.15], "N85": [6.47, 6.35, 1.88], "N86": [8.98, 1.88, 6.21], "N87": [9.02, 6.21, 3.88], "N88": [6.53, 6.78, 5.82], "N89": [3.71, 0.08, 6.93], "N90": [3.1, 9.31, 1.16], "N91": [3.58, 2.82, 7.44], "N92": [2.9, 5.79, 2.19], "N93": [2.22, 0.99, 9.6], "N94": [9.24, 5.37, 6.74], "N95": [5.63, 9.62, 5.1], "N96": [1.43, 7.2, 10.4], "N97": [7.24, 6.08, 9.14], "N98": [9.44, 8.08, 8.59], "N99": [7.76, 8.91, 3.01], "N100": [4.2, 4.88, 5.02], "N101": [8.02, 0.14, 8.86], "N102": [0.66, 10.47, 7.12], "N103": [4.56, 7.74, 3.34], "N104": [0.38, 4.84, 1.72], "N105": [4.53, 5.74, 8.02], "N106": [10.12, 5.24, 9.42], "N107": [9.69, 2.97, 3.39], "Yb108": [10.29, 4.78, 3.6]}}, "gap_in_hse06_ev": 3.39, "gap_in_r2scan_ev": 2.66, "levels": [{"charges": "+1/0", "above_valence_edge_in_hse06_ev": 0.48, "below_conduction_edge_in_hse06_ev": 2.91, "above_valence_edge_in_r2scan_ev": -0.02, "notes_on_hse06": ["Here a carrier lies mainly on the film's atoms beyond the defect's first neighbours at charge +1, in a trap that the film has anyway or that the defect made."]}, {"charges": "0/−1", "above_valence_edge_in_hse06_ev": 2.87, "below_conduction_edge_in_hse06_ev": 0.52, "above_valence_edge_in_r2scan_ev": 1.78}], "vertical_levels": [{"from_charge": "0", "to_charge": "−1", "above_valence_edge_in_hse06_ev": 3.71, "below_conduction_edge_in_hse06_ev": -0.32, "notes_on_hse06": ["Here it lies within the conduction band."]}, {"from_charge": "−1", "to_charge": "0", "above_valence_edge_in_hse06_ev": 2.0, "below_conduction_edge_in_hse06_ev": 1.39}], "states_in_hse06": [{"charge": "+1", "unpaired_electrons": 2, "carriers": "some trapped elsewhere in the film", "lowest_of_the_charges_tried_at_fermi_levels": "below 0.48 eV", "formation_energy_in_r2scan_ev": 0.73, "correction_included_in_hse06_ev": 0.45, "bonds_of_the_added_Yb": "N at 2.12, N at 2.19, N at 2.22, N at 2.25 Å", "atoms_with_most_spin": [{"atom": "Yb108", "spin": 0.99}, {"atom": "N90", "spin": 0.8, "from_the_added_atom_angstrom": 6.4, "bonds": "Al at 1.86, Al at 1.94, Al at 1.94 Å"}], "other_minima": [{"uncorrected_energy_over_this_in_hse06_ev": 0.13, "unpaired_electrons": 2}], "unpaired_electrons_tried_in_either_method": [0, 2], "starts": {"HSE06": 4, "r²SCAN": 17}, "largest_force_ev_per_angstrom": 0.025, "relaxed_positions_of_atoms_that_moved_over_0.15_angstrom": {"Al9": [8.47, 1.57, 9.7], "Al16": [8.44, 9.15, 1.21], "Al28": [8.92, 2.57, 1.4], "Al37": [10.28, 7.89, 4.14], "Al38": [8.25, 2.36, 4.48], "Al44": [0.43, 1.38, 3.47], "N58": [1.47, 0.77, 2.02], "N63": [1.4, 5.14, 4.93], "N70": [7.54, 1.22, 0.85], "N73": [10.18, 10.14, 3.91], "N77": [7.27, 3.87, 5.21], "N87": [8.99, 6.49, 4.0], "N104": [0.48, 5.04, 1.73], "N107": [9.53, 2.55, 3.15], "Yb108": [10.17, 4.64, 3.69]}}, {"charge": "0", "unpaired_electrons": 1, "carriers": "on or beside the defect", "lowest_of_the_charges_tried_at_fermi_levels": "above 0.48 eV and below 2.87 eV", "formation_energy_in_r2scan_ev": 0.7, "bonds_of_the_added_Yb": "N at 2.12, N at 2.18, N at 2.22, N at 2.25 Å", "atoms_with_most_spin": [{"atom": "Yb108", "spin": 0.99}], "other_minima": [{"uncorrected_energy_over_this_in_hse06_ev": 0.1, "unpaired_electrons": 1}], "unpaired_electrons_tried_in_either_method": [1], "starts": {"HSE06": 2, "r²SCAN": 13}, "largest_force_ev_per_angstrom": 0.04, "relaxed_positions_of_atoms_that_moved_over_0.15_angstrom": {"Al9": [8.47, 1.57, 9.7], "Al16": [8.48, 9.16, 1.21], "Al17": [0.76, 9.74, 2.2], "Al28": [8.92, 2.57, 1.4], "Al30": [1.44, 6.64, 1.73], "Al37": [10.28, 7.92, 4.12], "Al44": [0.39, 1.38, 3.47], "N63": [1.41, 5.13, 4.93], "N70": [7.53, 1.22, 0.85], "N73": [10.2, 10.12, 3.87], "N87": [8.98, 6.49, 4.0], "N104": [0.49, 5.03, 1.73], "N107": [9.51, 2.57, 3.16], "Yb108": [10.18, 4.65, 3.69]}}, {"charge": "−1", "unpaired_electrons": 0, "carriers": "on or beside the defect", "lowest_of_the_charges_tried_at_fermi_levels": "above 2.87 eV", "formation_energy_in_r2scan_ev": 2.48, "correction_included_in_hse06_ev": -0.03, "bonds_of_the_added_Yb": "N at 2.25, N at 2.32, N at 2.33, N at 2.35, N at 3.01 Å", "unpaired_electrons_tried_in_either_method": [0], "starts": {"HSE06": 1, "r²SCAN": 13}, "largest_force_ev_per_angstrom": 0.031, "relaxed_positions_of_atoms_that_moved_over_0.15_angstrom": {"Al6": [0.59, 4.76, 6.75], "Al37": [10.26, 7.96, 4.17], "Al44": [0.41, 1.4, 3.52], "N63": [1.57, 5.11, 5.09], "N73": [10.19, 10.14, 3.91], "N81": [1.89, 5.93, 7.54], "N87": [8.9, 6.67, 4.04], "N99": [7.63, 9.04, 2.91], "N107": [9.58, 2.6, 3.22], "Yb108": [10.19, 4.74, 3.9]}}]}